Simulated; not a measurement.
{"formula": "Ti2PdCu", "space_group": "P4/mmm", "property": "orbital make-up of the electronic states", "method": {"name": "r²SCAN, with Löwdin's projections of the states", "program": "our DFT code", "known_error": "In our tests on 61 crystals, our DFT code and VASP agreed within 0.05 eV on a centre and 1 point on a share nine times in ten, but another choice of orbitals often changes a share by 10 to 60% of itself, and typically moves a centre by 0.1 eV, or by 0.3 for an early metal's d and 0.7 for a metal's p."}, "notes": ["Our DFT code projects the states on free atoms' orbitals, made orthogonal by Löwdin's method, and our own script averages over energy, so counts and shares are approximate.", "A shell's centre is the mean energy of the middle 80% of its filled states, over all its element's atoms, and its marks are the means around their 10% and 90% points. Its count includes its share of the bonds, so a formally empty shell has one too.", "Energies are from the Fermi level, and states are counted down to −12 eV, or −17 for Ti 3d. A shell may have gaps between its marks, so its centre is a mean and needn't be a level. Weight in a distant band can pull a mark far out, and the centre too.", "Densities of states are of both spins, and are converged to about 5%, except beside narrow peaks and in dips. Those at the Fermi level are averaged over about 0.1 eV, so beside a steep edge they take in its tail.", "The rest of the states lies in shells that aren't named, such as most elements' outer s, or in no orbital, as between the atoms. Most metals' empty p shells aren't projected on, so their neighbours' counts and shares take in part of that weight.", "The remaining notes are on the crystal's structure and ground state.", "r²SCAN can give a metal moments that are too large, or that the real one lacks, and can choose the wrong order."], "values": {"filled_shells": {"Ti 3d": {"electrons_per_atom": 2.9, "centre_eV": -1.7, "lower_mark_eV": -4.5, "upper_mark_eV": -0.3}, "Pd 4d": {"electrons_per_atom": 9.2, "centre_eV": -3.97, "lower_mark_eV": -4.9, "upper_mark_eV": -2.4}, "Cu 3d": {"electrons_per_atom": 9.7, "centre_eV": -3.33, "lower_mark_eV": -4.4, "upper_mark_eV": -2.4}}, "states_at_the_fermi_level_per_eV_per_atom": 0.78, "mean_states_per_eV_per_atom_in_ranges_from_the_fermi_level": {"−1.5 to 0 eV": 0.85, "−0.3 to 0 eV": 0.82, "0 to 0.3 eV": 0.84, "0 to 1.5 eV": 0.96}, "shares_at_the_fermi_level_percent": {"Ti 3d": 69, "Pd 4d": 9, "Cu 3d": 5, "the rest": 17}, "states_at_the_fermi_level_per_eV_per_atom_of_its_element": {"Ti 3d": 1.08, "Pd 4d": 0.27, "Cu 3d": 0.16}}, "structure": {"cell": {"a": 3.903, "c": 3.885}, "sites": [["Ti", "2e", 0, 0.5, 0.5], ["Pd", "1a", 0, 0, 0], ["Cu", "1c", 0.5, 0.5, 0]], "relaxed_in": "r²SCAN", "starting_structure": "a calculated one from the Alexandria database"}, "ground_state": {"method": "r²SCAN", "program": "our DFT code", "energy_above_hull_meV_per_atom": 72, "magnetic_order": "antiferromagnetic"}, "notes_on_the_results": {"notes": ["Within 1.5 eV of the Fermi level the density of states, per eV and atom and averaged over about 0.1 eV, is highest (1.17) at +0.75 eV. Within 1.5 eV of the Fermi level it is lowest (0.64) at the lower end of that range."]}, "run_times": {"this_property": ["Our DFT code, r²SCAN single point with density of states (8 atoms, 405 k-points, 2,601-point k-mesh for the density of states, spin-polarised): 18 s on 16 vCPUs (AMD EPYC)."]}}